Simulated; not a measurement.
{"formula": "CaBi2", "space_group": "Cmcm", "property": "relaxed structure and ground state", "method": {"name": "optB88-vdW", "program": "VASP 6.6.1", "in_general": "The crystal is relaxed with density functional theory in VASP, a plane-wave PAW code, using optB88-vdW, a nonlocal van der Waals functional, with spin. DFT starts from a learned potential's guess (PET-MAD or PET-OMat) where that lies near the starting structure, and from the starting structure too where the guess goes far. A few collinear magnetic orders are tried wherever a moment survives, and the relaxation keeps the starting symmetry unless such an order lowers it. All this is at 0 K, for perfectly ordered crystals, without zero-point energy, spin–orbit coupling or a Hubbard U. VASP gives the energies, forces and stresses, and our own optimiser moves the atoms and the cell, with the stress corrected for the finite cutoff."}, "structure": {"cell": {"a": 4.754, "b": 17.21, "c": 4.556}, "sites": [["Ca", "4c", 0, 0.0995, 0.25], ["Bi", "4c", 0, 0.4349, 0.25], ["Bi", "4c", 0, 0.7416, 0.25]], "relaxed_in": "optB88-vdW", "starting_structure": "a measured one from the Crystallography Open Database", "before_relaxation": {"space_group": "Cmcm", "cell": {"a": 4.697, "b": 17.069, "c": 4.613}, "sites": [["Ca", "4c", 0, 0.0974, 0.25], ["Bi", "4c", 0, 0.4342, 0.25], ["Bi", "4c", 0, 0.7449, 0.25]]}}, "values": {"volume_Å3_per_atom": 31.06, "density_g_per_cm3": 8.16, "formation_energy_eV_per_atom": -0.599, "band_gap_eV": 0.0, "magnetic_order": "none"}, "measured": ["Measured at an unlisted temperature: a = 4.697 Å, b = 17.069 Å and c = 4.613 Å (Winiarski et al., Physical Chemistry Chemical Physics, 2016; COD 7226121). The relaxed volume is 0.8% larger. In the measured cell, the relaxed fractional coordinates put every atom within 0.06 Å of its measured place."], "notes_on_the_results": {"notes": ["Relaxed CaBi₂: space group Cmcm, 6 atoms in the primitive cell, 31.06 Å³ per atom, 8.16 g/cm³", "Neighbours: Ca has 10 Bi at 3.35 to 3.70 Å and 2 Ca at 4.11 Å. Bi1 has 2 Bi at 3.19 Å and 6 Ca (4 at 3.35 and 2 at 3.70 Å). Bi2 has 4 Bi at 3.31 Å and 4 Ca (2 at 3.41 and 2 at 3.56 Å).", "Formation energy: −0.599 eV per atom, from fcc Ca (space group Fm-3m) and rhombohedral Bi (space group R-3m).", "Magnetism: no moments survive from a start with parallel spins.", "Band gap (optB88-vdW): none, so it is a metal. The density of states at the Fermi level, averaged over about 0.1 eV, is 0.33 per eV per atom."]}, "run_times": {"this_calculation": ["VASP, optB88-vdW single point, 2 runs (6 atoms): 39 s (32 k-points, spin-polarised, light settings) and 1.8 min (280 k-points) on 16 vCPUs.", "The learned potential PET-OMat, finite-difference Hessian to precondition DFT's relaxation, 2 runs (6 atoms): 9 to 12 s each on 4 vCPUs (Intel Xeon).", "VASP, optB88-vdW relaxation, 2 runs (6 atoms): 4.1 min (96 k-points, 5 steps) and 5.6 min (280 k-points, 6 steps) on 16 vCPUs.", "VASP, optB88-vdW single point with band energies (6 atoms, 280 k-points, bands at 125 k-points): 2.9 min on 16 vCPUs (Intel Xeon).", "Together these used 4.0 vCPU-hours."]}}